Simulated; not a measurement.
{"formula": "CaRhPdAl5", "space_group": "Imm2", "property": "orbital make-up of the electronic states", "method": {"name": "r²SCAN, with Löwdin's projections of the states", "program": "our DFT code", "known_error": "In our tests on 61 crystals, our DFT code and VASP agreed within 0.05 eV on a centre and 1 point on a share nine times in ten, but another choice of orbitals often changes a share by 10 to 60% of itself, and typically moves a centre by 0.1 eV, or by 0.3 for an early metal's d and 0.7 for a metal's p."}, "notes": ["Our DFT code projects the states on free atoms' orbitals, made orthogonal by Löwdin's method, and our own script averages over energy, so counts and shares are approximate.", "A shell's centre is the mean energy of the middle 80% of its filled states, over all its element's atoms, and its marks are the means around their 10% and 90% points. Its count includes its share of the bonds, so a formally empty shell has one too.", "Energies are from the Fermi level, and states are counted down to −12 eV, or −17 for Al 3p. A shell may have gaps between its marks, so its centre is a mean and needn't be a level. Weight in a distant band can pull a mark far out, and the centre too.", "Densities of states are of both spins, and are converged to about 5%, except beside narrow peaks and in dips. Those at the Fermi level are averaged over about 0.1 eV, so beside a steep edge they take in its tail.", "The rest of the states lies in shells that aren't named, such as most elements' outer s, or in no orbital, as between the atoms. Most metals' empty p shells aren't projected on, so their neighbours' counts and shares take in part of that weight.", "The empty d shell of Ca is projected on for the shares, and not for the counts.", "The d shell of Ca is wide enough to take in part of the neighbours' states, so its weight at the Fermi level can be too high."], "values": {"filled_shells": {"Rh 4d": {"electrons_per_atom": 8.6, "centre_eV": -3.03, "lower_mark_eV": -4.7, "upper_mark_eV": -1.3}, "Pd 4d": {"electrons_per_atom": 9.4, "centre_eV": -4.23, "lower_mark_eV": -5.5, "upper_mark_eV": -2.6}, "Al 3p": {"electrons_per_atom": 2.2, "centre_eV": -3.36, "lower_mark_eV": -7.3, "upper_mark_eV": -0.5}}, "states_at_the_fermi_level_per_eV_per_atom": 0.43, "mean_states_per_eV_per_atom_in_ranges_from_the_fermi_level": {"−1.5 to 0 eV": 0.47, "−0.3 to 0 eV": 0.45, "0 to 0.3 eV": 0.37, "0 to 1.5 eV": 0.3}, "shares_at_the_fermi_level_percent": {"Al 3p": 56, "Rh 4d": 13, "Ca 3d": 10, "Pd 4d": 5, "the rest": 15}, "states_at_the_fermi_level_per_eV_per_atom_of_its_element": {"Ca 3d": 0.34, "Rh 4d": 0.46, "Pd 4d": 0.17, "Al 3p": 0.38}}, "structure": {"cell": {"a": 3.967, "b": 7.373, "c": 9.853}, "sites": [["Ca", "2a", 0, 0, 0], ["Rh", "2b", 0, 0.5, 0.2403], ["Pd", "2b", 0, 0.5, 0.755], ["Al", "2b", 0, 0.5, 0.9997], ["Al", "4d", 0, 0.1865, 0.6547], ["Al", "4d", 0, 0.1932, 0.3474]], "relaxed_in": "r²SCAN", "starting_structure": "a calculated one from the Open Quantum Materials Database"}, "ground_state": {"method": "r²SCAN", "program": "our DFT code", "energy_above_hull_meV_per_atom": 77, "magnetic_order": "none"}, "notes_on_the_results": {"notes": ["Within 1.5 eV of the Fermi level the density of states, per eV and atom and averaged over about 0.1 eV, is highest (0.52) at −1.10 eV. Within 1.5 eV of the Fermi level it is lowest (0.25) at +0.60 eV."]}, "run_times": {"this_property": ["Our DFT code, r²SCAN single point with density of states, 2 runs (8 atoms, 10×10×10 k-mesh, 19×19×19 k-mesh for the density of states): 59 to 62 s each on 16 vCPUs (AMD EPYC).", "Of these, the runs added for the analysis of the shells (methods run: r²SCAN) used 16 vCPU-minutes.", "Of these, the runs added for the analysis of the Fermi level (methods run: r²SCAN) used 17 vCPU-minutes.", "A calculation may also rest on runs that weren't added for it."]}}